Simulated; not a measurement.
{"formula": "ZrIrAl", "space_group": "Pnma", "property": "plasma frequency and Fermi velocity", "method": {"name": "r²SCAN", "program": "The DFT code and BoltzTraP2 26.3.1", "known_error": "In our tests on 28 metals, its plasma frequencies missed the measured ones by 13% in the median and were mostly too high, most of all in the magnets Fe and FeSn, at 1.7 and 2.6 times the measured."}, "notes": ["BoltzTraP2 interpolated the bands from 440 irreducible k-points. The sums over the Fermi surface are at 300 K, without spin–orbit coupling. The plasma frequency is Drude's, unscreened. All electrons are taken to have one mean free path λ, which isn't calculated. Correlations that make electrons heavier are left out."], "values": {"plasma_frequency_eV": 3.43, "rms_fermi_velocity_1e5_m_per_s": 3.94, "resistivity_times_mean_free_path_1e-16_ohm_m2": 17.6, "lowest_plasma_frequency_eV": 2.76, "highest_plasma_frequency_eV": 3.79, "resistivity_times_mean_free_path_along_best_axis_1e-16_ohm_m2": 14.4, "resistivity_times_mean_free_path_along_worst_axis_1e-16_ohm_m2": 25.2}, "structure": {"cell": {"a": 6.434, "b": 4.274, "c": 7.565}, "sites": [["Zr", "4c", 0.0244, 0.25, 0.1796], ["Ir", "4c", 0.2503, 0.25, 0.8876], ["Al", "4c", 0.1416, 0.25, 0.5622]], "relaxed_in": "r²SCAN", "starting_structure": "a calculated one from the Alexandria database"}, "ground_state": {"method": "r²SCAN", "program": "dft", "energy_above_hull_meV_per_atom": 0, "magnetic_order": "none"}, "notes_on_the_results": {"notes": ["The plasma frequency is 3.79 eV along b, 3.66 along a and 2.76 along c, with a root mean square of 3.43. On their own k-mesh, these sums have 0.50 states per eV and atom at the Fermi level.", "The resistivity times λ is 14.4 × 10⁻¹⁶ Ω m² along b, 16.4 along a and 25.2 along c, with a harmonic mean of 17.6."]}, "run_times": {"this_property": ["r²SCAN single point with band energies, 5 runs (12 atoms, 224 k-points): from 9 s (bands at 75 k-points) to 18 s (bands at 320 k-points) on 16 vCPUs (AMD EPYC), summing to 70 s.", "BoltzTraP2, band interpolation and Boltzmann transport, 3 runs (12 atoms, 8 bands): from 3 s (440 irreducible k-points) to 4 s (180 irreducible k-points) on 4 vCPUs (AMD EPYC), summing to 11 s.", "Together these used 19 vCPU-minutes."]}}